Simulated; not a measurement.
{"formula": "HfPdAu4", "space_group": "C2/m", "property": "band gap", "method": {"name": "HSE06, without phonons or spin–orbit coupling", "program": "dft", "known_error": "In our tests HSE06 closed several narrow gaps, of up to 0.3 eV, and an optical one of 0.75 eV. A zero can also be false where the real crystal has a lower symmetry."}, "values": {"band_gap_eV": 0.0, "band_gap_with_spin_orbit_eV": null}, "structure": {"cell": {"a": 5.079, "b": 8.718, "c": 5.068, "beta": 112.55}, "sites": [["Hf", "2a", 0, 0, 0], ["Pd", "2d", 0, 0.5, 0.5], ["Au", "4g", 0, 0.3347, 0], ["Au", "4h", 0, 0.1631, 0.5]], "relaxed_in": "r²SCAN", "starting_structure": "a calculated one from the Alexandria database"}, "ground_state": {"method": "r²SCAN", "program": "dft", "energy_above_hull_meV_per_atom": 46, "band_gap_eV": 0.0, "band_gap_with_spin_orbit_eV": 0.0, "magnetic_order": "none"}, "notes_on_the_results": {"notes": ["HSE06 with spin–orbit coupling wasn't run, since so plain a metal would have no gap with it either."]}, "run_times": {"this_property": ["HSE06 single point with band energies (6 atoms, 135 k-points, bands at 10 k-points): 25 s on 16 vCPUs (AMD EPYC)."]}}